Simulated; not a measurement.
{"formula": "Cs2InV2F7", "space_group": "I4/mmm", "property": "orbital make-up of the electronic states", "method": {"name": "r²SCAN+U (U = 1 eV on V), with Löwdin's projections of the states", "program": "our DFT code", "known_error": "In our tests on eleven compounds of Cr to Ni, VASP's U, which acts on other orbitals than our DFT code's, gave the d states 1 to 9 points more of the valence edge, in one made the lowest empty state another band's, and moved the d states' centre up by up to 0.4 eV and the anion's p down by up to 0.6 in the five where those were compared, while another choice of orbitals often changes a share by 10 to 60% of itself."}, "notes": ["Our DFT code projects the states on free atoms' orbitals, made orthogonal by Löwdin's method, and our own script averages over energy, so counts and shares are approximate.", "A shell's centre is the mean energy of the middle 80% of its filled states, over all its element's atoms, and its marks are the means around their 10% and 90% points. Its count includes its share of the bonds, so a formally empty shell has one too.", "What a shell has below the lowest energy that is counted, as in the 2s bands of N, O and F, is left out, so its count can be short.", "Energies are from the valence-band top, and states are counted down to −12 eV, or −17 for Cs 5p and In 5s. A shell may have gaps between its marks, so its centre is a mean and needn't be a level. Weight in a distant band can pull a mark far out, and the centre too.", "The U lowers the filled states of the shell that it acts on and raises the empty ones, so these figures depend on its size.", "The shares of the highest filled and the lowest empty state are means over any states that are degenerate with them. Those within 0.3 eV can differ, since a flatter band nearby can outweigh that state.", "The rest of the states lies in shells that aren't named, such as most elements' outer s, or in no orbital, as between the atoms. Most metals' empty p shells aren't projected on, so their neighbours' counts and shares take in part of that weight.", "The empty d shell of Cs isn't projected on, so the other atoms' shares take in part of that weight.", "These states are calculated without spin–orbit coupling, which would split Cs 5p and In 5p.", "The remaining notes are on the crystal's structure and ground state.", "In our tests on five chlorides and bromides, the gap in r²SCAN with a U was up to 1.5 eV too narrow. We have tested no fluoride, whose gap may be several eV too narrow.", "r²SCAN+U can choose the wrong magnetic order, or give one to a crystal that really has none."], "values": {"filled_shells": {"Cs 5p": {"electrons_per_atom": 5.9, "centre_eV": -9.12, "lower_mark_eV": -9.5, "upper_mark_eV": -7.6}, "In 5s": {"electrons_per_atom": 1.9, "centre_eV": -3.23, "lower_mark_eV": -7.0, "upper_mark_eV": -2.2}, "In 5p": {"electrons_per_atom": 0.4, "centre_eV": -6.17, "lower_mark_eV": -7.0, "upper_mark_eV": -4.0}, "V 3d": {"electrons_per_atom": 3.4, "centre_eV": -0.72, "lower_mark_eV": -6.2, "upper_mark_eV": 0.0}, "F 2p": {"electrons_per_atom": 5.7, "centre_eV": -5.69, "lower_mark_eV": -6.9, "upper_mark_eV": -4.8}}, "shares_within_0.3_eV_of_the_valence_band_top_percent": {"V 3d": 91, "F 2p": 8, "the rest": 1}, "shares_within_0.3_eV_of_the_conduction_band_bottom_percent": {"In 5p": 76, "F 2p": 6, "V 3d": 4, "In 5s": 1, "the rest": 13}, "shares_of_the_highest_filled_state_percent": {"V 3d": 90, "F 2p": 9}, "shares_of_the_lowest_empty_state_percent": {"In 5p": 76, "F 2p": 6, "V 3d": 4, "the rest": 14}}, "structure": {"cell": {"a": 4.234, "c": 23.192}, "sites": [["Cs", "4e", 0, 0, 0.1855], ["In", "2a", 0, 0, 0], ["V", "4e", 0, 0, 0.4098], ["F", "2b", 0, 0, 0.5], ["F", "4e", 0, 0, 0.32], ["F", "8g", 0, 0.5, 0.0905]], "relaxed_in": "r²SCAN+U (U = 1 eV on V)", "starting_structure": "a calculated one from the Alexandria database"}, "ground_state": {"method": "r²SCAN+U", "program": "our DFT code", "energy_above_hull_meV_per_atom": 96, "magnetic_order": "antiferromagnetic"}, "notes_on_the_results": {"notes": ["The highest energy at which Cs 5p holds most of the states is −8.67 eV, and the next band begins 1.05 eV above that."]}, "run_times": {"this_property": ["Our DFT code, r²SCAN+U single point with density of states (24 atoms, 5×5×5 k-mesh, 10×10×10 k-mesh for the density of states, spin-polarised): 5.3 min on 16 vCPUs (Intel Xeon)."]}}